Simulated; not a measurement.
{"formula": "MgBeS2", "space_group": "Cm", "property": "refractive index and optical absorption", "method": {"name": "r²SCAN by independent particles, moved to HSE06's gap, without excitons, local fields, phonons or spin–orbit coupling", "program": "dft", "known_error": "In our tests on 54 crystals with direct gaps over 1.2 eV, it missed the refractive index measured below the gap by 3% on average, while Abbe numbers were about a quarter too high, and absorption near the edge was often only half the measured."}, "notes": ["Coordinates of k are in the reciprocal axes of the conventional cell.", "The remaining notes are on the crystal's structure and ground state.", "The gap in r²SCAN is typically 20 to 30% too narrow, by our tests."], "structure": {"cell": {"a": 12.232, "b": 3.672, "c": 6.567, "beta": 99.01}, "sites": [["Mg", "2a", 0, 0, 0], ["Mg", "2a", 0.2405, 0, 0.7218], ["Be", "2a", 0.4886, 0, 0.478], ["Be", "2a", 0.7478, 0, 0.2447], ["S", "2a", 0.2009, 0, 0.0758], ["S", "2a", 0.4408, 0, 0.772], ["S", "2a", 0.6644, 0, 0.5063], ["S", "2a", 0.9237, 0, 0.3229]], "relaxed_in": "r²SCAN", "starting_structure": "a calculated one from the Alexandria database"}, "values": {"refractive_index_at_long_wavelengths": 2.1, "electronic_permittivity": 4.4, "refractive_index_at_589_nm": 2.15, "refractive_index_at_589_nm_by_polarisation": {"at 19° from a": 2.15, "along b": 2.15, "at 10° from c": 2.16}, "birefringence_at_long_wavelengths": 0.012, "birefringence_at_589_nm": 0.014, "abbe_number": 28, "onset_of_direct_absorption_at_1_per_μm_eV": 5.01, "onset_above_band_gap_eV": 0.71, "onset_of_direct_absorption_at_10_per_μm_eV": 5.78, "direct_absorption_at_589_nm_per_μm": 0, "efficiency_of_an_ideal_solar_cell_0.5_μm_thick_by_direct_absorption_percent": 0.0}, "ground_state": {"method": "r²SCAN", "program": "dft", "energy_above_hull_meV_per_atom": 82, "magnetic_order": "none"}, "notes_on_the_results": {"notes": ["Every transition is moved up by 0.53 eV, which makes the least direct gap 4.49 eV, as in HSE06. The band gap in HSE06 is 4.30 eV, and without phonons nothing is absorbed between the two.", "The transition across r²SCAN's least direct gap, at a point near k = (0.94, 0, −0.06), is weak: its Kane energy 2|p|²/m is 0.12 eV, as a mean over polarisations. The first transition at that point whose mean Kane energy is 1 eV or more lies 1.66 eV higher.", "Direct absorption that is under 1 per μm, but can still matter in a thick piece, begins at the least direct gap of 4.49 eV.", "Some polarisation reaches 1 per μm at 4.88 eV, and at 5.18 eV all of them do, a spread of 0.31 eV. The first polarisation lies along b and the last perpendicular to the bc plane, 90° apart.", "Up to 11 eV, the mean ε₂, smoothed, has a peak of 11 at 8.2 eV.", "The onsets share the error of HSE06's gap. In our tests on crystals other than halides to which it gave 4 to 6 eV, HSE06 missed 14 measured band gaps by 0.4 eV on average, nearly always too narrow, and 28 edges of absorption by as much, either way."]}, "run_times": {"this_property": ["HSE06 single point with band energies (8 atoms, 36 k-points, bands at 4 k-points): 13 s on 16 vCPUs (AMD EPYC).", "r²SCAN single point with independent-particle optics, 2 runs (8 atoms, 128 k-points): 21 s (1 k-point for the optics, 17 empty bands) and 3.2 min (30 empty bands) on 4 vCPUs (AMD EPYC).", "Together these used 18 vCPU-minutes."]}}